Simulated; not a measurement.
{"formula": "CoO2", "space_group": "C2/m", "property": "band gap and magnetic moments under pressure", "method": {"name": "r²SCAN+U+rVV10 (U = 2.3 eV on Co), from cells of slightly less and more volume with the shape and atoms relaxed, at 0 K", "program": "dft", "known_error": "In our tests of r²SCAN on nine mostly stiff crystals without moments, the gap's dE/d ln V was on average 1.0 eV from the measured one and its dE/dP 7 meV per GPa, though a soft crystal's error per GPa can be many times that, and those tests say nothing of a magnet's slopes."}, "notes": ["Its molecules, chains or layers are only weakly bound to one another, so the modulus, and any slope per GPa, is rough.", "The remaining notes are on the crystal's structure and ground state.", "In our tests on oxides, the gap in r²SCAN with a U missed measured ones by 0.5 eV on average, and was about as often too wide as too narrow.", "r²SCAN+U+rVV10 can choose the wrong magnetic order, or give one to a crystal that really has none.", "With a U, an order of the d orbitals can distort a crystal far more than it really does."], "caution": "Some of these results are doubtful; see the notes after them.", "values": {"gap_slope_with_pressure_meV_per_GPa": -28.8, "gap_slope_with_log_volume_eV": 1.32, "least_direct_gap_slope_with_log_volume_eV": 0.88, "log_moment_slope_with_log_volume": 0.25, "hydrostatic_bulk_modulus_GPa": 45.9}, "structure": {"cell": {"a": 4.896, "b": 2.781, "c": 8.855, "beta": 101.05}, "sites": [["Co", "2a", 0, 0, 0], ["Co", "2d", 0, 0.5, 0.5], ["O", "4i", 0.1302, 0, 0.3929], ["O", "4i", 0.2955, 0, 0.8929]], "relaxed_in": "r²SCAN+U+rVV10 (U = 2.3 eV on Co)", "starting_structure": "a calculated one from the Materials Project"}, "ground_state": {"method": "r²SCAN+U+rVV10", "program": "dft", "energy_above_hull_meV_per_atom": 200, "band_gap_eV": 1.32, "magnetic_order": "antiferromagnetic"}, "notes_on_the_results": {"notes": ["With 2% less and more volume (steps of 0.02 in ln V), and the shape and atoms relaxed, in the same magnetic order, the pressure changes by +1.04 and −0.80 GPa, which is a bulk modulus of 45.9 GPa. Each 1% of volume changes a by 0.04%, b by 0.08% and c by 0.85%, and the angles too.", "The r²SCAN+U+rVV10 gap changes by −27 meV when squeezed and by +26 meV when stretched, so dE/d ln V is 1.32 eV and dE/dP is −28.8 meV per GPa.", "The least direct gap changes by −17 meV when squeezed and by +18 meV when stretched, so its dE/d ln V is 0.88 eV and its dE/dP is −19.1 meV per GPa.", "The integral of the spin density's size, which is 0.43 μB per atom, changes by −0.52% when squeezed and by +0.50% when stretched, so d ln m/d ln V is 0.25.", "A slope of under 1 eV in the volume is within the method's error, so even its sign is unsure.", "The remaining notes are on the crystal's structure and ground state.", "The crystal's structure is within 0.1 Å of space group R-3m.", "The crystal's relaxation began in space group C2/c with 6 atoms in the primitive cell, and didn't keep that symmetry.", "Another structure of this formula, one from our own calculations in space group Pnnm, lies 85 meV per atom below the crystal.", "Another structure of this formula, in space group C2/m, lies 52 meV per atom below the crystal."]}, "run_times": {"this_property": ["r²SCAN+U+rVV10 relaxation in a fixed cell, 9 runs (12 atoms, 352 k-points, spin-polarised): from 28 s (1 step) to 93 s (3 steps) on 16 vCPUs, summing to 8.0 min.", "r²SCAN+U+rVV10 single point with band energies, 3 runs (12 atoms, 352 k-points, bands at 134 k-points, spin-polarised): 21 to 47 s each on 16 vCPUs, summing to 98 s.", "Together these used 2.6 vCPU-hours."]}}